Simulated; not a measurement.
{"formula": "Mg5Pd6Au", "space_group": "Immm", "property": "electric field gradients and quadrupole couplings", "method": {"name": "r²SCAN", "program": "our DFT code", "known_error": "These runs use's own PAW data, which differ from the ground state's."}, "notes": ["The gradients are for atoms at rest. Vzz is the tensor's principal value of largest size. A coupling is the size of eQVzz/h, for the isotope's tabulated quadrupole moment Q (Stone, IAEA, INDC(NDS)-0833, 2021). A site's number counts its element's sites in the structure's order.", "Spin–orbit coupling is left out, which can move the gradients at and beside Au. In our tests it moved some heavy elements' by next to nothing, and Bi's in Bi₂Se₃ by over half."], "caution": "Some of these results are doubtful; see the notes after them.", "structure": {"cell": {"a": 4.238, "b": 6.986, "c": 12.706}, "sites": [["Mg", "2a", 0, 0, 0], ["Mg", "4i", 0, 0, 0.3454], ["Mg", "4j", 0.5, 0, 0.1718], ["Pd", "4h", 0, 0.27, 0.5], ["Pd", "8l", 0, 0.2398, 0.1693], ["Au", "2d", 0.5, 0, 0.5]], "relaxed_in": "r²SCAN", "starting_structure": "a calculated one from the Alexandria database"}, "values": {"sites": {"Mg1": {"Vzz_1e21_V_per_m2": 0.65, "asymmetry": 0.87, "isotope": "25Mg", "quadrupole_coupling_size_MHz": 3.11, "highest_NQR_line_MHz": 0.841}, "Mg2": {"Vzz_1e21_V_per_m2": 0.51, "asymmetry": 0.85, "isotope": "25Mg", "quadrupole_coupling_size_MHz": 2.43, "highest_NQR_line_MHz": 0.659}, "Mg3": {"Vzz_1e21_V_per_m2": -0.52, "asymmetry": 0.24, "isotope": "25Mg", "quadrupole_coupling_size_MHz": 2.51, "highest_NQR_line_MHz": 0.745}, "Pd1": {"Vzz_1e21_V_per_m2": -4.34, "asymmetry": 0.12, "isotope": "105Pd", "quadrupole_coupling_size_MHz": 69.3, "highest_NQR_line_MHz": 20.7}, "Pd2": {"Vzz_1e21_V_per_m2": 6.04, "asymmetry": 0.61, "isotope": "105Pd", "quadrupole_coupling_size_MHz": 96.4, "highest_NQR_line_MHz": 27.2}, "Au": {"Vzz_1e21_V_per_m2": -9.33, "asymmetry": 0.21, "Vzz_axis": "along b", "isotope": "197Au", "quadrupole_coupling_size_MHz": 123, "highest_NQR_line_MHz": 62.1}}}, "ground_state": {"method": "r²SCAN", "program": "our DFT code", "energy_above_hull_meV_per_atom": 0, "magnetic_order": "none"}, "notes_on_the_results": {"notes": ["By Löwdin's projections in our DFT code, Au's d orbitals hold 9.79 electrons, and dxy + dx²−y² − (dxz + dyz)/2 − dz² is +0.01, with z along the axis of Vzz. These counts move charge from anions to cations, so they compare only between sites with like neighbours, and to about 0.03 electron. A positive imbalance makes Vzz more positive, but uneven p orbitals, which aren't counted, often outweigh it.", "The gradient at Pd1 and Pd2 is what is left of large parts that cancel. In our repeats of gradients over 0.3 × 10²¹ V/m² that passed our other checks, our DFT code's and VASP's sizes differed by over a quarter at 3 of 36 sites of Pd.", "The gradient at Au is less sure than the known error says. Those of linear gold(I) were 11 to 38% too small, and those of square-planar gold(III) up to 1.9 mm/s off, most of all where the measured one is near zero.", "At Mg1, Mg2, Mg3, Pd1 and Pd2, a coarser mesh of k-points may change the gradient by up to a quarter, or by 0.04 × 10²¹ V/m² where it is small.", "Where the asymmetry is near 1, Vzz's sign and axis say little."]}, "run_times": {"this_property": ["Our DFT code, r²SCAN single point with electric field gradients (12 atoms, 1,080 k-points): 1.9 min on 4 vCPUs (Intel Xeon).", "Our DFT code, r²SCAN single point with electric field gradients on a coarser k-mesh as a check (12 atoms, 480 k-points): 60 s on 4 vCPUs (Intel Xeon).", "Our DFT code, r²SCAN single point (12 atoms, 480 k-points): 17 s on 16 vCPUs (AMD EPYC).", "Together these used 16 vCPU-minutes."]}}